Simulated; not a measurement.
{"formula": "CdZnS2", "space_group": "Cm", "property": "band gap", "method": {"name": "HSE06, without phonons or spin–orbit coupling, but for the values that name the coupling", "program": "dft", "known_error": "In our tests on 150 semiconductors to which it gave 1 to 4 eV, HSE06 missed the measured gap by 0.3 eV on average, and was up to about 1 eV too narrow in ionic ones."}, "structure": {"cell": {"a": 13.169, "b": 3.954, "c": 6.942, "beta": 99.64}, "sites": [["Cd", "2a", 0, 0, 0], ["Cd", "2a", 0.2431, 0, 0.7322], ["Zn", "2a", 0.4918, 0, 0.4828], ["Zn", "2a", 0.7483, 0, 0.245], ["S", "2a", 0.1955, 0, 0.0718], ["S", "2a", 0.4381, 0, 0.7856], ["S", "2a", 0.6717, 0, 0.5258], ["S", "2a", 0.9286, 0, 0.3181]], "relaxed_in": "r²SCAN", "starting_structure": "a calculated one from the Alexandria database"}, "values": {"band_gap_eV": 2.55, "gap_type": "direct", "valence_top_at": "Γ", "conduction_bottom_at": "Γ", "least_direct_gap_eV": 2.55, "band_gap_with_spin_orbit_eV": 2.54}, "ground_state": {"method": "r²SCAN", "program": "dft", "energy_above_hull_meV_per_atom": 14, "band_gap_eV": 1.94, "magnetic_order": "none"}, "notes_on_the_results": {"notes": ["The gap with spin–orbit coupling is HSE06's, less the 0.01 eV that the coupling takes from the gap in r²SCAN on this structure.", "The remaining notes are on the crystal's structure and ground state.", "Another structure of this formula, one built by analogy in space group I-42d, lies 6 meV per atom below the crystal."]}, "run_times": {"this_property": ["HSE06 single point with band energies (8 atoms, 64 k-points, bands at 1 k-point): 28 s on 16 vCPUs (AMD EPYC).", "r²SCAN+SOC single point with band energies (8 atoms, 60 k-points, with a search for the band edges over many further k-points): 25 s on 16 vCPUs (AMD EPYC).", "Together these used 14 vCPU-minutes.", "Of these, the runs added for a study of the band edges with spin–orbit coupling (methods run: r²SCAN+SOC) used 6.7 vCPU-minutes.", "A calculation may also rest on runs that weren't added for it."]}}